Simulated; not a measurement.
{"formula": "Cs2CaZnBi2", "space_group": "Ibam", "property": "orbital make-up of the electronic states", "method": {"name": "r²SCAN+rVV10, with Löwdin's projections of the states", "program": "our DFT code", "known_error": "In our tests on 61 crystals, our DFT code and VASP agreed within 0.05 eV on a centre and 1 point on a share nine times in ten, but another choice of orbitals often changes a share by 10 to 60% of itself, and typically moves a centre by 0.1 eV, or by 0.3 for an early metal's d and 0.7 for a metal's p."}, "notes": ["Our DFT code projects the states on free atoms' orbitals, made orthogonal by Löwdin's method, and our own script averages over energy, so counts and shares are approximate.", "A shell's centre is the mean energy of the middle 80% of its filled states, over all its element's atoms, and its marks are the means around their 10% and 90% points. Its count includes its share of the bonds, so a formally empty shell has one too.", "In our tests against measurement (in arXiv:1505.05245 and arXiv:2007.11150), r²SCAN put the d states of Zn and Cd 1.6 to 3.2 eV too high.", "Energies are from the valence-band top, and states are counted down to −17 eV. A shell may have gaps between its marks, so its centre is a mean and needn't be a level. Weight in a distant band can pull a mark far out, and the centre too.", "The shares of the highest filled and the lowest empty state are means over any states that are degenerate with them. Those within 0.3 eV can differ, since a flatter band nearby can outweigh that state.", "The empty d shell of Ca is projected on for the shares, and not for the counts.", "The empty d shell of Cs isn't projected on, so the other atoms' shares take in part of that weight.", "The d shell of Ca is wide enough to take in part of the neighbours' states, so its weight in the filled states can be too high.", "These states are calculated without spin–orbit coupling, which would split Bi 6p and Cs 5p, and could mix or swap the make-up of the band edges.", "The remaining notes are on the crystal's structure and ground state.", "The ground state's two gaps alone don't show whether spin–orbit coupling has inverted the bands.", "Without spin–orbit coupling, the gap in r²SCAN+rVV10 of a compound of Pb, Bi or Po can be far wider than the real one, as it is in PbTe and Bi₂Te₃.", "With spin–orbit coupling a gap in r²SCAN+rVV10 is usually too narrow, unless the bands are inverted, so it needn't be nearer the real one than the gap without."], "caution": "Some of these results are doubtful; see the notes after them.", "values": {"filled_shells": {"Cs 5p": {"electrons_per_atom": 6.0, "centre_eV": -9.52, "lower_mark_eV": -10.0, "upper_mark_eV": -9.2}, "Zn 3d": {"electrons_per_atom": 10.0, "centre_eV": -6.66, "lower_mark_eV": -6.7, "upper_mark_eV": -6.6}, "Bi 6s": {"electrons_per_atom": 1.8, "centre_eV": -9.87, "lower_mark_eV": -10.5, "upper_mark_eV": -8.0}, "Bi 6p": {"electrons_per_atom": 4.7, "centre_eV": -1.1, "lower_mark_eV": -3.1, "upper_mark_eV": -0.2}}, "shares_within_0.3_eV_of_the_valence_band_top_percent": {"Bi 6p": 81, "Ca 3d": 11, "Zn 3d": 1, "the rest": 7}, "shares_within_0.3_eV_of_the_conduction_band_bottom_percent": {"Ca 3d": 21, "Bi 6p": 11, "Bi 6s": 3, "the rest": 65}, "shares_of_the_highest_filled_state_percent": {"Bi 6p": 89, "Ca 3d": 1, "Zn 3d": 1, "the rest": 9}, "shares_of_the_lowest_empty_state_percent": {"Bi 6s": 24, "Ca 3d": 4, "Bi 6p": 3, "the rest": 69}}, "structure": {"cell": {"a": 7.285, "b": 17.414, "c": 7.413}, "sites": [["Cs", "8j", 0.2444, 0.3235, 0], ["Ca", "4a", 0, 0, 0.25], ["Zn", "4b", 0.5, 0, 0.25], ["Bi", "8j", 0.2196, 0.5895, 0]], "relaxed_in": "r²SCAN+rVV10", "starting_structure": "a calculated one from the Alexandria database"}, "ground_state": {"method": "r²SCAN+rVV10", "program": "our DFT code", "energy_above_hull_meV_per_atom": 28, "magnetic_order": "none"}, "notes_on_the_results": {"notes": ["The highest energy at which Cs 5p holds most of the states is −9.13 eV, and the next band begins 2.35 eV above that.", "The rest of the states lies in shells that aren't named, such as most elements' outer s, or in no orbital, as between the atoms. At the conduction-band bottom it is so large that the named shells are a poor description. Most metals' empty p shells aren't projected on, so their neighbours' counts and shares take in part of that weight."]}, "run_times": {"this_property": ["Our DFT code, r²SCAN+rVV10 single point with density of states, 2 runs (12 atoms, 4×4×4 k-mesh, 9×9×9 k-mesh for the density of states): 57 to 85 s each on 16 vCPUs (Intel Xeon).", "Of these, the runs added for the analysis of the shells (methods run: r²SCAN+rVV10) used 23 vCPU-minutes.", "Of these, the runs added for the analysis of the band edges (methods run: r²SCAN+rVV10) used 15 vCPU-minutes.", "A calculation may also rest on runs that weren't added for it."]}}